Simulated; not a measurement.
{"formula": "CsTlAs", "space_group": "C2/m", "property": "relaxed structure and formation energy", "method": {"name": "r²SCAN+rVV10", "program": "dft"}, "notes": ["A learned potential took the relaxation's first steps, and DFT finished it. No distortion of lower symmetry was looked for, except any that an order of spins or orbitals brings, so the crystal may be unstable against one.", "The values with spin–orbit coupling rest on a further run, with no atom moved. All the others leave it out.", "The hull is built from a list of measured and predicted phases of these elements, in the same method. Most of those were relaxed by a learned potential and then loosely by DFT, which in a few left the potential's cell as it was.", "Without spin–orbit coupling, which lowers free atoms of Tl, Pb, Bi and Po, the cohesive energy is too high.", "The formation energy is relative to bcc Cs, hcp Tl and grey As."], "caution": "Some of these results are doubtful; see the notes after them.", "values": {"formation_energy_eV_per_atom": -0.411, "energy_above_hull_meV_per_atom": 15, "cohesive_energy_eV_per_atom": 2.47, "band_gap_eV": 0.2, "gap_is_direct": false, "least_direct_gap_eV": 0.61, "density_g_per_cm3": 6.13, "volume_Å3_per_atom": 37.21, "magnetic_order": "none", "formation_energy_with_spin_orbit_eV_per_atom": -0.406, "band_gap_with_spin_orbit_eV": 0.2, "least_direct_gap_with_spin_orbit_eV": 0.61, "dimensions_of_bonding": 3, "is_polar": false, "nearest_neighbours_Å": {"As–As": 2.46, "Tl–As": 2.94, "Cs–As": 3.51}, "neighbours": {"Cs": "4 As (1 at 3.51, 1 at 3.64 and 2 at 4.04 Å) and 4 Tl (2 at 3.88 and 2 at 3.95 Å)", "Tl": "4 As (2 at 2.94 and 2 at 3.27 Å) and 1 Tl at 3.42 Å [TlAs₄, all to one side, with angles of 46, 95, 109 and 117°]", "As": "1 As at 2.46 Å, 4 Tl (2 at 2.94 and 2 at 3.27 Å) and 4 Cs (1 at 3.51, 1 at 3.64 and 2 at 4.04 Å)"}, "lowest_mixture_of_other_formulas": [{"formula": "CsTl2As", "space_group": "P2_1/m", "share_of_atoms": 0.667, "formation_energy_eV_per_atom": -0.328, "structure_is_by_analogy": true}, {"formula": "CsAs", "space_group": "P2_12_12_1", "share_of_atoms": 0.333, "formation_energy_eV_per_atom": -0.621, "structure_is_by_analogy": true}], "energy_above_that_mixture_meV_per_atom": 15}, "structure": {"cell": {"a": 13.242, "b": 7.769, "c": 4.578, "beta": 108.57}, "sites": [["Cs", "4i", 0.1846, 0, 0.6825], ["Tl", "4g", 0, 0.2796, 0], ["As", "4i", 0.4036, 0, 0.3625]], "relaxed_in": "r²SCAN+rVV10", "before_relaxation": {"source": "a calculated one from the Open Quantum Materials Database", "space_group": "C2/m", "cell": {"a": 13.529, "b": 7.871, "c": 4.681, "beta": 108.38}, "sites": [["Cs", "4i", 0.1891, 0, 0.6883], ["Tl", "4g", 0, 0.281, 0], ["As", "4i", 0.4051, 0, 0.3656]]}}, "notes_on_the_results": {"notes": ["With a gap as narrow as this crystal's, r²SCAN+rVV10 can put the wrong valley lowest, as it does in Ge.", "Through its 4 As, Tl shares a face with 1 Tl, and edges with 4 Tl. That count leaves out Cs.", "The CsAs in the mixture lies 23 meV per atom below a measured form, which is in space group P-62m (COD 7222736).", "No other structure of this formula was found to lie lower.", "No moments survive from a start with parallel spins.", "The band gap is indirect, from the zone-boundary point k = (1, 0, −0.5) to a point near k = (1, 0, −0.07). The least direct gap lies at the zone-boundary point k = (0, 0, 0.5). Here k is in the reciprocal axes of the conventional cell.", "In r²SCAN+rVV10, a gap as narrow as this crystal's is often half the real one, or less."], "on_the_method": {"known_error": "On compounds with a large volume per atom in our tests, it missed measured formation enthalpies by 0.06 eV per atom and volumes by 1.7% on average. Its competing phases and elements may have used any of our builds. Put on one zero, their energies agreed within 0.13 meV per atom in nine of ten, but about one magnetic run in fifty ended in another state."}}, "run_times": {"relaxation_and_ground_state": ["The learned potential PET-MAD, first guess at the structure, which DFT may not use (6 atoms): 12 s on 4 vCPUs (AMD EPYC).", "r²SCAN+rVV10 single point, 2 runs (6 atoms): 5 s (48 k-points) and 13 s (45 k-points, spin-polarised) on 4 vCPUs.", "r²SCAN+rVV10 relaxation, 2 runs (6 atoms): 10 s (189 k-points, 5 steps) and 11 s (75 k-points, 8 steps) on 16 vCPUs (AMD EPYC).", "r²SCAN+rVV10 single point with band energies (6 atoms, 96 k-points, bands at 183 k-points): 9 s on 16 vCPUs (AMD EPYC).", "r²SCAN+rVV10 single point with band energies, 4 runs (6 atoms, 96 k-points): from 9 s (bands at 15 k-points) to 11 s (bands at 33 k-points) on 4 vCPUs (Intel Xeon), summing to 40 s.", "r²SCAN+rVV10+SOC single point with band energies (6 atoms, 48 k-points, bands at 10 k-points): 6 s on 16 vCPUs (AMD EPYC).", "Together these used 14 vCPU-minutes."]}}